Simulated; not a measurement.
{"subject": "A step of wet etching: the Si–N bond of Si(NH₂)₃–NH₂, attacked in water by HF₂⁻, with 1 further water molecule", "context": "The cluster is a free molecule that stands for one site of silicon nitride, with no lattice to hold it. The etchant is met in buffered and dilute HF. Clusters and etchants are crossed systematically, so this needn't be a workable etch, and one step's rate isn't a film's etch rate.", "cluster_smiles": "N[Si:1](N)(N)[NH2:2]", "etchant_smiles": "[F-:3].F", "numbered_atoms": "1 is the centre, 2 leaves it, and 3 or an atom like it attacks. Protons on N, O, S and halogens are free to move, so the names are of the starting forms.", "total_charge": -1, "method": {"search": "A learned potential (OrbMol-v2), with a correction for the solvent that we fitted to DFT, searched at random for the complexes, intermediates and saddles, with protons passing directly or by way of the other molecules. It kept only paths on which the named etchant breaks the named bond, though a water may bind the centre too, and which leave the cluster's other bonds whole. So an attack by another of the molecules, on another bond or on a capping group may be faster. Most of that search ran on a quicker network that we taught to copy the potential, which then refined the lowest. All structures are closed shells, so no path by way of radicals, or of the solid's own electrons and holes, was searched.", "structures_and_vibrations": "B3LYP-D4 in PySCF, in a C-PCM continuum of water with SMD's radii (but at least 2 Å for metals), then converged the lowest candidates, followed each saddle downhill to both its ends by relaxations in short steps, and gave the vibrations, by differences of its forces. Its basis is def2-SVP on H to F, and def2-TZVP on heavier atoms without the main groups' f functions, with diffuse functions on N, chalcogens and halogens. Every structure, vibration and energy here is from DFT or beyond. ", "energies": "Final energies are single points by PySCF, in the def2-TZVPD basis with density fitting, in SMD's continuum of water at 25 °C, with SMD18's radii for Br and I and at least 2 Å for each metal. Elements past Kr have def2's scalar-relativistic core potentials, and there is no other relativity, no spin–orbit coupling and no counterpoise correction. The second continuum is C-PCM, with 1.2 times the van der Waals radii (1.32 Å for H, and at least 2.4 Å for metals) and no surface tensions. The values in a vacuum are on the same structures. There most ions with two or more negative charges don't bind their last electrons, which only the basis holds in. CCSD(T) is a composite estimate of its basis limit in a vacuum, with ωB97M-V's solvation energy added: Hartree–Fock in quadruple zeta, MP2's correlation extrapolated from triple and quadruple zeta (both by PySCF), and Psi4's DLPNO-CCSD(T) less its local MP2 in triple zeta, with its normal cut-offs, but for a tight one on pairs and looser ones on triples. The bases are jun-cc-pV(n+d)Z for H, B to F and Al to Cl, cc-pwCVnZ for the d block, and aug-cc-pwCVnZ less its highest diffuse shell for the heavier p block, with core potentials from Cu on. The d block's outer cores and the heavier p block's d shells are correlated, and other cores are frozen. On 14 small reactions of ours, the local approximation was 0.014 eV (0.6% of their mean size) from canonical CCSD(T) on average, and at most 0.04 eV (3%), and bound every complex a little too weakly.", "charges_and_bond_orders": "Charges, Wiberg's bond orders (both in intrinsic atomic orbitals) and frontier levels are ωB97M-V's in SMD. Atoms are numbered by their lines in that point's own structure, and angles are in degrees.", "free_energies": "A free energy adds to each method's energy the zero-point and thermal terms of a rigid rotor and harmonic oscillator, with Grimme's free-rotor entropy for soft modes, at 1 mol/L. Each state is the lowest arrangement that was found for it, with no symmetry number or entropy of conformers, so values are for one bond. Changes of conformer and of hydrogen bonds, the moves of protons away from an intermediate's centre or within the reactants' and products' complexes, and a metal's uptake of water are all taken to be fast.", "barriers_and_rates": "The barrier is the largest rise in free energy along the path, from the separate reactants, their complex, or any intermediate that is reached before that rise's top. B3LYP-D4, with estimated thermal terms, judges which minima off the path are so reached. But where such a minimum seemed deep enough to raise the barrier, and its way in lay within about 30 kJ/mol of that top, ωB97M-V at 25 °C settles it for all methods. Every method's barrier is along the path that is lowest by ωB97M-V, which needn't be its own lowest. Rates are Eyring's, with no tunnelling or recrossing. The continuum is that of pure water at 25 °C at every temperature, which is a rough stand-in for a hot or concentrated bath, and its own entropy is counted in the energy. Bringing molecules together costs a gas's entropy here, so a barrier from the separate reactants probably grows too fast with temperature, by roughly 15 kJ/mol in 100 K, and these rates give no reliable activation energy."}, "known_errors": "These calculations missed their check against measurements, in every method. On 31 measured rates of molecules in water, ωB97M-V's barriers are 13 kJ/mol (17%) off on average, which is over a hundredfold in rate. It orders 49 of 53 clearly different pairs of molecules' rates rightly, but its differences are about as far off as the measured ones are large. Against 19 etch rates of Si, Ge and their compounds, each taken as one site's barrier, it's 27 kJ/mol (30%) off, and orders only 16 of 21 clear pairs rightly, so it doesn't predict selectivities. Its 22 activation energies are 30 kJ/mol (51%) too low on average. No molecule tested an oxidation, fluoride's attack on Si, or any bond of Si or Ge but Si–O, and nothing tested HfO₂, ZrO₂, a low-k film or any III–V compound but AlN. For Si–N bonds, ωB97M-V's barriers are 38 kJ/mol (40%) too low on average against six etch rates of silicon nitride, and they wrongly make it faster than silica in dilute HF. The continuum alone hydrates a small ion too weakly, so with few waters the separate reactants lie too high, by tens of kJ/mol where there are none, and the levels above them are too low. The barrier can still be much higher, with so little water to carry a proton or hydrate the group that leaves. In our own tests, three new searches in place of the one, with an earlier and less thorough way of following them up, moved 102 barriers by 4 kJ/mol (6%) on average, 13 of them by over 10, and by at most 26. Converging and vibrating the structures again in a triple-zeta basis on every atom moved 21 smaller cases' barriers by 1.2 kJ/mol (1.4%) on average, and by at most 4. The forces leave out the grid's response. Adding it, on a finer grid, moved 34 structures' free energies by 0.3 kJ/mol on average (0.4% of a typical barrier), and by at most 3.", "separate_reactants": {"about": "The zero of every level is the cluster alone at 1 mol/L, and the etchant together with its waters at 1 mol/L, each in the continuum.", "cluster": {"centre": "Si2", "centre's_charge": 1.73, "centre's_neighbours": [{"atoms": "Si2–N5", "group": "NH₂, which leaves", "length_ang": 1.724, "bond_order": 0.8, "charge": -1.06, "hydrogen_bonds_accepted": 0}, {"atoms": "Si2–N1", "group": "NH₂", "length_ang": 1.724, "bond_order": 0.8, "charge": -1.06, "hydrogen_bonds_accepted": 0, "angle_from_the_leaving_atom": 103}, {"atoms": "Si2–N3", "group": "NH₂", "length_ang": 1.724, "bond_order": 0.8, "charge": -1.06, "hydrogen_bonds_accepted": 0, "angle_from_the_leaving_atom": 103}, {"atoms": "Si2–N4", "group": "NH₂", "length_ang": 1.724, "bond_order": 0.8, "charge": -1.06, "hydrogen_bonds_accepted": 0, "angle_from_the_leaving_atom": 123}], "highest_filled_eV": -9.204, "lowest_empty_eV": 0.841}, "etchant_with_its_waters": {"molecules": "HF₂⁻ + H₂O", "highest_filled_eV": -11.22, "imaginary_modes_counted_as_real_per_cm": ["16i"]}}, "mechanism": "associative: the centre takes a new group, and the bond breaks afterwards", "lowest_path_found": [{"point": "the reactants' complex", "molecules": "SiH₈N₄ + HF₂⁻ + H₂O", "free_energy_at_25_C_kJ_per_mol": {"ωB97M-V": 24.6, "PBE0-D3(BJ)": 21.5, "r²SCAN-D4": 19.6, "LC-ωPBE-D3(BJ)": 26.8, "CCSD(T)": 25.8, "ωB97M-V in C-PCM": 28.1}, "energy_without_thermal_terms_by_ωB97M-V_kJ_per_mol": -27.8, "centre": "Si2", "centre's_charge": 1.73, "centre's_neighbours": [{"atoms": "Si2–N5", "group": "NH₂, which leaves", "length_ang": 1.719, "bond_order": 0.82, "charge": -1.05, "hydrogen_bonds_accepted": 0}, {"atoms": "Si2–N1", "group": "NH₂", "length_ang": 1.718, "bond_order": 0.81, "charge": -1.07, "hydrogen_bonds_accepted": 0, "angle_from_the_leaving_atom": 104}, {"atoms": "Si2–N3", "group": "NH₂", "length_ang": 1.742, "bond_order": 0.74, "charge": -1.02, "hydrogen_bonds_accepted": 1, "angle_from_the_leaving_atom": 122}, {"atoms": "Si2–N4", "group": "NH₂", "length_ang": 1.724, "bond_order": 0.8, "charge": -1.06, "hydrogen_bonds_accepted": 0, "angle_from_the_leaving_atom": 104}]}, {"point": "saddle 1", "what": "Between the two ends of its descents, Si2–F6 forms.", "unstable_mode_per_cm": "157i", "that_mode_mostly_changes": ["Si2–F6"], "free_energy_at_25_C_kJ_per_mol": {"ωB97M-V": 56.4, "PBE0-D3(BJ)": 61.2, "r²SCAN-D4": 51.6, "LC-ωPBE-D3(BJ)": 59.8, "CCSD(T)": 63.4, "ωB97M-V in C-PCM": 66.7}, "energy_without_thermal_terms_by_ωB97M-V_kJ_per_mol": -11.9, "centre": "Si2", "centre's_charge": 1.76, "centre's_neighbours": [{"atoms": "Si2–N5", "group": "NH₃, which leaves", "length_ang": 1.849, "bond_order": 0.53, "charge": -0.81, "hydrogen_bonds_accepted": 0}, {"atoms": "Si2–N1", "group": "NH₂", "length_ang": 1.733, "bond_order": 0.79, "charge": -1.06, "hydrogen_bonds_accepted": 0, "angle_from_the_leaving_atom": 104}, {"atoms": "Si2–N3", "group": "NH₂", "length_ang": 1.703, "bond_order": 0.84, "charge": -1.04, "hydrogen_bonds_accepted": 0, "angle_from_the_leaving_atom": 112}, {"atoms": "Si2–N4", "group": "NH₂", "length_ang": 1.71, "bond_order": 0.84, "charge": -1.05, "hydrogen_bonds_accepted": 0, "angle_from_the_leaving_atom": 106}, {"atoms": "Si2–F6", "group": "F", "length_ang": 2.409, "bond_order": 0.15, "charge": -0.77, "hydrogen_bonds_accepted": 1, "angle_from_the_leaving_atom": 74}]}, {"point": "intermediate 1", "what": "an adduct", "molecules": "SiH₉N₄F + F⁻ + H₂O", "free_energy_at_25_C_kJ_per_mol": {"ωB97M-V": -6.2, "PBE0-D3(BJ)": -2.7, "r²SCAN-D4": -11.6, "LC-ωPBE-D3(BJ)": -2.3, "CCSD(T)": -6.4, "ωB97M-V in C-PCM": 2.7}, "energy_without_thermal_terms_by_ωB97M-V_kJ_per_mol": -81.2, "note": "It's the same molecule as intermediate 2, but for its conformer and any protons away from the centre, with a like group named as the one that leaves. So no saddle need be crossed between them.", "centre": "Si2", "centre's_charge": 1.76, "centre's_neighbours": [{"atoms": "Si2–N5", "group": "NH₃, which leaves", "length_ang": 2.002, "bond_order": 0.41, "charge": -0.79, "hydrogen_bonds_accepted": 0}, {"atoms": "Si2–N1", "group": "NH₂", "length_ang": 1.742, "bond_order": 0.77, "charge": -1.06, "hydrogen_bonds_accepted": 0, "angle_from_the_leaving_atom": 88}, {"atoms": "Si2–N3", "group": "NH₂", "length_ang": 1.74, "bond_order": 0.78, "charge": -1.05, "hydrogen_bonds_accepted": 0, "angle_from_the_leaving_atom": 89}, {"atoms": "Si2–N4", "group": "NH₂", "length_ang": 1.765, "bond_order": 0.7, "charge": -1.02, "hydrogen_bonds_accepted": 1, "angle_from_the_leaving_atom": 89}, {"atoms": "Si2–F6", "group": "F", "length_ang": 1.732, "bond_order": 0.47, "charge": -0.67, "hydrogen_bonds_accepted": 0, "angle_from_the_leaving_atom": 179}], "imaginary_modes_counted_as_real_per_cm": ["11i"]}, {"point": "saddle 2", "what": "Between the two ends of its descents, Si2–N5 breaks.", "unstable_mode_per_cm": "106i", "that_mode_mostly_changes": ["Si2–N5"], "free_energy_at_25_C_kJ_per_mol": {"ωB97M-V": 16.2, "PBE0-D3(BJ)": 23.8, "r²SCAN-D4": 13.7, "LC-ωPBE-D3(BJ)": 27.8, "CCSD(T)": 19.2, "ωB97M-V in C-PCM": 23.3}, "energy_without_thermal_terms_by_ωB97M-V_kJ_per_mol": -51.2, "centre": "Si2", "centre's_charge": 1.82, "centre's_neighbours": [{"atoms": "Si2–N5", "group": "NH₃, which leaves", "length_ang": 2.695, "bond_order": 0.13, "charge": -0.85, "hydrogen_bonds_accepted": 0}, {"atoms": "Si2–N1", "group": "NH₂", "length_ang": 1.711, "bond_order": 0.82, "charge": -1.07, "hydrogen_bonds_accepted": 0, "angle_from_the_leaving_atom": 82}, {"atoms": "Si2–N3", "group": "NH₂", "length_ang": 1.718, "bond_order": 0.81, "charge": -1.05, "hydrogen_bonds_accepted": 0, "angle_from_the_leaving_atom": 81}, {"atoms": "Si2–N4", "group": "NH₂", "length_ang": 1.735, "bond_order": 0.76, "charge": -1.02, "hydrogen_bonds_accepted": 1, "angle_from_the_leaving_atom": 79}, {"atoms": "Si2–F6", "group": "F", "length_ang": 1.665, "bond_order": 0.55, "charge": -0.63, "hydrogen_bonds_accepted": 0, "angle_from_the_leaving_atom": 176}]}, {"point": "the products' complex", "molecules": "SiH₆N₃F₂⁻ + NH₃ + H₂O", "free_energy_at_25_C_kJ_per_mol": {"ωB97M-V": -39.7, "PBE0-D3(BJ)": -29.7, "r²SCAN-D4": -43.2, "LC-ωPBE-D3(BJ)": -26.6, "CCSD(T)": -43.0, "ωB97M-V in C-PCM": -34.7}, "energy_without_thermal_terms_by_ωB97M-V_kJ_per_mol": -108.5, "centre": "Si2", "centre's_charge": 1.82, "centre's_neighbours": [{"atoms": "Si2–N5", "group": "NH₃, which leaves", "length_ang": 4.096, "bond_order": 0, "charge": -0.86, "hydrogen_bonds_accepted": 1}, {"atoms": "Si2–N1", "group": "NH₂", "length_ang": 1.745, "bond_order": 0.76, "charge": -1.06, "hydrogen_bonds_accepted": 0}, {"atoms": "Si2–N3", "group": "NH₂", "length_ang": 1.771, "bond_order": 0.69, "charge": -1.02, "hydrogen_bonds_accepted": 1}, {"atoms": "Si2–N4", "group": "NH₂", "length_ang": 1.744, "bond_order": 0.76, "charge": -1.06, "hydrogen_bonds_accepted": 0}, {"atoms": "Si2–F6", "group": "F", "length_ang": 1.753, "bond_order": 0.44, "charge": -0.69, "hydrogen_bonds_accepted": 0}, {"atoms": "Si2–F7", "group": "F", "length_ang": 1.765, "bond_order": 0.43, "charge": -0.67, "hydrogen_bonds_accepted": 1}]}], "barrier": {"at_25_C_kJ_per_mol": {"ωB97M-V": 56.4, "PBE0-D3(BJ)": 61.2, "r²SCAN-D4": 51.6, "LC-ωPBE-D3(BJ)": 59.8, "CCSD(T)": 63.4, "ωB97M-V in C-PCM": 66.7}, "range_over_the_methods_kJ_per_mol": 15.1, "that_range_as_percent_of_ωB97M-V's_barrier": 27, "by_ωB97M-V_it_runs": "from the separate reactants to saddle 1", "its_parts_by_ωB97M-V_kJ_per_mol": {"energy_in_a_vacuum": 17.7, "the_continuum": -29.6, "zero_point_energy": 18.2, "thermal_enthalpy": -1.7, "minus_T_times_entropy": 51.8}, "the_same_rise_by_the_structures'_B3LYP-D4_kJ_per_mol": 60.7}, "rates": [{"celsius": 25, "barrier_by_ωB97M-V_kJ_per_mol": 56.4, "log10_of_the_rate_per_second_with_1_mol_per_L_of_etchant": {"ωB97M-V": 2.9, "PBE0-D3(BJ)": 2.1, "r²SCAN-D4": 3.7, "LC-ωPBE-D3(BJ)": 2.3, "CCSD(T)": 1.7, "ωB97M-V in C-PCM": 1.1}, "log10_of_the_dilute_rate_constant_from_the_separate_reactants_by_ωB97M-V_L_per_mol_s": 2.9}, {"celsius": 80, "barrier_by_ωB97M-V_kJ_per_mol": 66.1, "log10_of_the_rate_per_second_with_1_mol_per_L_of_etchant": {"ωB97M-V": 3.1, "PBE0-D3(BJ)": 2.4, "r²SCAN-D4": 3.8, "LC-ωPBE-D3(BJ)": 2.6, "CCSD(T)": 2.1, "ωB97M-V in C-PCM": 1.6}}], "another_path": {"mechanism": "associative: the centre takes a new group, and the bond breaks afterwards", "points": ["the reactants' complex", {"point": "saddle 3", "what": "Between the two ends of its descents, Si2–F6 forms.", "unstable_mode_per_cm": "158i", "that_mode_mostly_changes": ["Si2–F6"], "free_energy_at_25_C_kJ_per_mol": {"ωB97M-V": 57.7, "PBE0-D3(BJ)": 62.5, "r²SCAN-D4": 52.9, "LC-ωPBE-D3(BJ)": 61.5, "CCSD(T)": 64.5, "ωB97M-V in C-PCM": 67.8}, "energy_without_thermal_terms_by_ωB97M-V_kJ_per_mol": -12.2, "centre": "Si2", "centre's_charge": 1.75, "centre's_neighbours": [{"atoms": "Si2–N5", "group": "NH₂, which leaves", "length_ang": 1.733, "bond_order": 0.79, "charge": -1.06, "hydrogen_bonds_accepted": 0}, {"atoms": "Si2–N1", "group": "NH₂", "length_ang": 1.706, "bond_order": 0.84, "charge": -1.04, "hydrogen_bonds_accepted": 0, "angle_from_the_leaving_atom": 101}, {"atoms": "Si2–N3", "group": "NH₃", "length_ang": 1.846, "bond_order": 0.53, "charge": -0.81, "hydrogen_bonds_accepted": 0, "angle_from_the_leaving_atom": 104}, {"atoms": "Si2–N4", "group": "NH₂", "length_ang": 1.711, "bond_order": 0.83, "charge": -1.05, "hydrogen_bonds_accepted": 0, "angle_from_the_leaving_atom": 102}, {"atoms": "Si2–F6", "group": "F", "length_ang": 2.401, "bond_order": 0.15, "charge": -0.77, "hydrogen_bonds_accepted": 1, "angle_from_the_leaving_atom": 178}]}, {"point": "intermediate 2", "what": "an adduct", "molecules": "SiH₉N₄F + F⁻ + H₂O", "free_energy_at_25_C_kJ_per_mol": {"ωB97M-V": -3.5, "PBE0-D3(BJ)": -0.1, "r²SCAN-D4": -8.7, "LC-ωPBE-D3(BJ)": 0.3, "CCSD(T)": -4.1, "ωB97M-V in C-PCM": 5.1}, "energy_without_thermal_terms_by_ωB97M-V_kJ_per_mol": -79.0, "note": "It's the same molecule as intermediate 1, but for its conformer and any protons away from the centre, with a like group named as the one that leaves. So no saddle need be crossed between them.", "centre": "Si2", "centre's_charge": 1.76, "centre's_neighbours": [{"atoms": "Si2–N5", "group": "NH₂, which leaves", "length_ang": 1.765, "bond_order": 0.71, "charge": -1.02, "hydrogen_bonds_accepted": 1}, {"atoms": "Si2–N1", "group": "NH₃", "length_ang": 2.001, "bond_order": 0.42, "charge": -0.79, "hydrogen_bonds_accepted": 0, "angle_from_the_leaving_atom": 88}, {"atoms": "Si2–N3", "group": "NH₂", "length_ang": 1.736, "bond_order": 0.78, "charge": -1.06, "hydrogen_bonds_accepted": 0, "angle_from_the_leaving_atom": 118}, {"atoms": "Si2–N4", "group": "NH₂", "length_ang": 1.742, "bond_order": 0.77, "charge": -1.06, "hydrogen_bonds_accepted": 0, "angle_from_the_leaving_atom": 118}, {"atoms": "Si2–F6", "group": "F", "length_ang": 1.732, "bond_order": 0.47, "charge": -0.67, "hydrogen_bonds_accepted": 0, "angle_from_the_leaving_atom": 91}]}, "intermediate 1", "saddle 2", "the products' complex"], "barrier_at_25_C_kJ_per_mol": {"ωB97M-V": 57.7, "PBE0-D3(BJ)": 62.5, "r²SCAN-D4": 52.9, "LC-ωPBE-D3(BJ)": 61.5, "CCSD(T)": 64.5, "ωB97M-V in C-PCM": 67.8}}, "net_reaction": {"about": "That bond's reaction with the neutral reagent, between separate molecules in the continuum with no explicit water, each at 1 mol/L but for water, which is pure. Against eight measured equilibria, ωB97M-V's net reactions are 28 kJ/mol (109%) too favourable for the four in which HF replaces a borate's OH, and 6 (47%) off on average for the rest. Against the NBS tables (Wagman et al., J. Phys. Chem. Ref. Data 11, Suppl. 2, 1982), ωB97M-V in SMD hydrates a lone HF 14 kJ/mol (43%) too weakly, and a water 4 kJ/mol (16%) too strongly, which by itself makes the side with HF too high.", "smiles": "F + N[Si](N)(N)N >> N + N[Si](N)(N)F", "free_energy_at_25_C_kJ_per_mol": {"ωB97M-V": -97.4, "PBE0-D3(BJ)": -93.3, "r²SCAN-D4": -100.8, "LC-ωPBE-D3(BJ)": -94.6, "CCSD(T)": -95.3, "ωB97M-V in C-PCM": -98.0}, "energy_without_thermal_terms_by_ωB97M-V_kJ_per_mol": -91.0}, "starts_in_the_search": 11014, "series": ["Si–NH₂, with NH₂ or OH on the centre, in which what changes is the number of OH groups on the centre", "Si–NH₂, with NH₂ or F on the centre, in which what changes is the number of F groups on the centre", "Si–NH₂, with NH₂ or NHSiH₃ on the centre, in which what changes is the number of NHSiH₃ groups on the centre", "Si(NH₂)₃ bound to N, in which what changes is the group that leaves", "Si(NH₂)₃–NH₂ with each etchant"], "structures_ang": {"the separate cluster": ["N -1.198 -1.166 0.421", "Si 0.000 -0.001 -0.001", "N 0.064 1.573 0.702", "N -0.334 0.322 -1.661", "N 1.466 -0.730 0.536", "H -1.166 -1.616 1.333", "H -2.162 -1.032 0.125", "H -0.646 2.262 0.464", "H 0.356 1.682 1.670", "H -0.529 -0.448 -2.296", "H 0.169 1.063 -2.143", "H 2.333 -0.197 0.517", "H 1.647 -1.711 0.332"], "the reactants' complex": ["N -0.405 -1.195 0.548", "Si 0.586 -0.662 -0.751", "N -0.483 0.362 -1.670", "N 1.962 0.351 -0.528", "N 1.240 -2.111 -1.407", "F -0.557 0.884 4.035", "F -1.957 0.822 2.207", "O -1.325 2.417 0.142", "H -0.969 -0.522 1.072", "H -0.047 -1.917 1.170", "H -1.384 -0.036 -1.933", "H -0.082 0.830 -2.483", "H 1.828 1.323 -0.258", "H 2.792 -0.028 -0.076", "H 1.949 -2.067 -2.135", "H 0.646 -2.927 -1.532", "H -1.202 0.856 3.192", "H -1.022 1.746 -0.520", "H -1.570 1.873 0.926"], "saddle 1": ["N -0.254 0.082 -2.371", "Si 0.209 0.471 -0.747", "N -1.215 1.175 -0.134", "N 1.720 1.238 -0.971", "N 0.564 -1.171 0.027", "F 0.841 0.923 1.532", "F -1.475 -2.188 1.291", "O -0.830 -0.358 3.085", "H -1.172 -0.322 -2.548", "H 0.431 -0.337 -2.996", "H -1.353 1.320 0.859", "H -2.082 1.141 -0.663", "H 2.173 1.655 -0.163", "H 1.865 1.784 -1.817", "H 1.255 -1.051 0.774", "H 0.936 -1.843 -0.651", "H -0.301 -1.612 0.492", "H -1.132 -1.072 2.463", "H -0.181 0.163 2.537"], "intermediate 1": ["N 1.029 0.931 1.159", "Si 0.419 -0.613 0.635", "N -0.353 -1.671 1.780", "N 0.476 -1.012 -1.084", "N -1.347 0.277 0.326", "F 1.955 -1.359 0.920", "F -1.102 2.534 -1.159", "O 0.868 1.468 -2.451", "H 2.037 1.044 1.227", "H 0.601 1.794 0.832", "H -1.359 -1.812 1.799", "H 0.135 -2.510 2.080", "H 1.156 -1.728 -1.336", "H -0.404 -1.232 -1.550", "H -1.758 0.580 1.213", "H -2.036 -0.345 -0.107", "H 0.118 1.944 -1.988", "H -1.278 1.136 -0.279", "H 0.844 0.577 -2.018"], "saddle 2": ["N 1.122 0.919 0.915", "Si 0.754 -0.734 0.671", "N -0.158 -1.538 1.886", "N 0.602 -1.121 -1.014", "N -1.680 0.277 0.107", "F 2.215 -1.464 0.993", "F -0.435 2.755 -0.766", "O 0.717 1.316 -2.563", "H 0.598 1.627 0.388", "H 1.264 1.225 1.877", "H -1.170 -1.471 1.889", "H 0.150 -2.463 2.179", "H 1.274 -1.809 -1.356", "H -0.328 -1.376 -1.339", "H -2.227 0.463 0.951", "H -2.313 -0.176 -0.555", "H 0.271 1.922 -1.898", "H -1.411 1.191 -0.284", "H 0.756 0.456 -2.081"], "the products' complex": ["N -0.845 -2.727 -0.575", "Si -0.814 -1.002 -0.319", "N -0.301 0.109 -1.600", "N -1.280 -0.351 1.231", "N 1.979 1.485 1.352", "F -2.474 -0.877 -0.868", "F 0.857 -1.116 0.239", "O 0.136 2.645 -0.434", "H 0.030 -3.237 -0.651", "H -1.557 -3.128 -1.180", "H 0.651 -0.025 -1.939", "H -0.927 0.170 -2.401", "H -2.153 0.164 1.305", "H 0.808 2.356 0.240", "H 2.981 1.624 1.205", "H 1.758 0.522 1.076", "H -0.097 1.784 -0.879", "H -0.571 0.050 1.837", "H 1.818 1.555 2.359"], "saddle 3": ["N -1.651 0.229 0.139", "Si -0.330 -0.802 -0.188", "N 1.230 -0.041 0.440", "N 0.070 -1.625 -1.634", "N -0.638 -2.112 0.904", "F 0.146 1.045 -1.646", "F 0.907 1.978 2.052", "O 0.306 3.221 -0.200", "H -1.807 1.058 -0.423", "H -2.512 -0.170 0.504", "H 1.738 0.385 -0.342", "H 1.841 -0.739 0.875", "H 0.196 -1.082 -2.482", "H -0.360 -2.529 -1.814", "H -0.962 -1.909 1.847", "H 0.000 -2.905 0.923", "H 1.072 0.749 1.153", "H 0.521 2.826 0.685", "H 0.232 2.424 -0.793"], "intermediate 2": ["N -1.197 0.647 -0.217", "Si 0.132 -0.386 0.866", "N 1.128 1.035 0.908", "N -1.118 -0.726 2.031", "N 0.320 -1.480 -0.507", "F 1.305 -1.273 1.780", "F -0.169 1.815 -2.445", "O 1.616 -0.050 -2.601", "H -1.985 0.065 -0.515", "H -0.791 1.083 -1.084", "H 1.896 1.091 1.570", "H 0.793 1.959 0.651", "H -0.852 -1.082 2.945", "H -1.965 -0.168 2.095", "H 1.275 -0.610 -1.857", "H 0.763 -2.369 -0.282", "H -1.606 1.412 0.327", "H -0.510 -1.675 -1.066", "H 0.964 0.710 -2.600"]}, "run_times": ["search by a learned potential (OrbMol-v2) plus a model of solvation, 3 runs (11 to 19 atoms): 122 to 1,099 s each on 16 vCPUs (AMD EPYC).", "convergence of saddles, with the descents to their ends, by B3LYP-D4 in C-PCM water, in PySCF, 3 runs (19 atoms): 218 to 312 s each on 8 vCPUs (AMD EPYC, Intel Xeon).", "relaxation of the lowest candidates by B3LYP-D4 in C-PCM water, in PySCF, 5 runs (19 atoms): 72 to 186 s each on 8 vCPUs (AMD EPYC, Intel Xeon).", "vibrations by B3LYP-D4 in C-PCM water, in PySCF, 7 runs (19 atoms): 191 to 295 s each on 16 vCPUs (AMD EPYC, Intel Xeon).", "relaxation of the lowest candidates by B3LYP-D4 in C-PCM water, in PySCF, 5 runs (2 to 13 atoms): 12 to 100 s each on 4 vCPUs (AMD EPYC, Intel Xeon).", "vibrations by B3LYP-D4 in C-PCM water, in PySCF, 5 runs (2 to 13 atoms): 7 to 189 s each on 4 vCPUs (AMD EPYC).", "search by a learned potential (OrbMol-v2) plus a model of solvation, 3 runs (2 to 6 atoms): 11 to 308 s each on 4 vCPUs (AMD EPYC).", "def2-TZVPD single points in PySCF, in four functionals in SMD water, and in ωB97M-V also in C-PCM and a vacuum, 12 runs (2 to 19 atoms): 11 to 539 s each on 4 vCPUs (AMD EPYC, Intel Xeon)."]}